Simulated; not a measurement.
{"formula": "ZnSnAsP", "space_group": "I2_12_12_1", "property": "point defect", "of": {"defect": "Li on Zn's site"}, "method": {"name": "r²SCAN supercell at one k-point, searched from several starting structures in PBEsol, corrected for its size, and set against HSE06's band edges", "program": "VASP 6.6.1, with our DFT code for the band edges and the permittivity, and pydefect 0.10.1 for the correction", "known_error": "Twenty-four acceptors' levels were 0.26 eV from measured ones on average, and mostly too deep; formation energies were 0.5 eV off for Schottky and Frenkel pairs, nearly all in halides, and a like calculation of neutral oxygen vacancies was 0.8 eV off."}, "notes": ["Charges from +1 to −1 were calculated, in a supercell of 48 atoms whose images lie 10.8 Å apart. There, at one mean-value k-point, away from Γ, VASP relaxed eight defect structures with PBEsol, and then, with r²SCAN, the best at each charge that the defect held. A relaxation stops, often at its first step in the second functional, once it is predicted to gain under 4 meV more in the first or 8 meV in the second, and that gain is counted. One that runs out of steps may have up to 50 meV left. The size correction (after Kumagai and Oba) uses a static permittivity of 14.1 to 14.3 by axis.", "Only the nearest neighbours are listed, so longer bonds may be left out."], "values": {"host_band_gap_eV": 1.14, "stable_charges": [0, -1], "transition_levels": [{"charges": "0/-1", "above_valence_band_eV": 0.02, "below_conduction_band_eV": 1.12, "kind": "shallow acceptor"}], "formation_energy_with_fermi_level_at_valence_band_top_eV": {"0": 0.96, "-1": 0.98}, "formation_energy_with_fermi_level_in_mid_gap_eV": 0.41, "growth_for_these_energies": {"favours_the_defect": "most", "chemical_potentials_from_elements_at_0_K_eV": {"Li": -1.1, "Zn": -0.72}, "in_equilibrium_with": ["the phases into which the crystal would decompose, in its place", "solid ZnSnAs₂ from the Materials Project", "solid ZnSnP₂ from the Materials Project", "solid LiP₂ (structure by analogy)", "solid LiSn₂As₂ from our own calculations"]}}, "structure": {"cell": {"a": 5.737, "b": 5.766, "c": 11.557}, "sites": [["Zn", "4c", 0, 0.25, 0.1164], ["Sn", "4c", 0, 0.25, 0.6236], ["As", "4a", 0.779, 0, 0.25], ["P", "4b", 0.25, 0.0169, 0]], "relaxed_in": "r²SCAN", "starting_structure": "a calculated one, made by putting other elements into a structure from the Materials Project or the Crystallography Open Database and relaxing it with the learned potential PET-OMat"}, "ground_state": {"method": "r²SCAN", "program": "our DFT code", "energy_above_hull_meV_per_atom": 5, "magnetic_order": "none"}, "notes_on_the_results": {"notes": ["Aligned by the mean electrostatic potential, HSE06's valence-band top lies 0.22 eV below r²SCAN's, and its conduction-band bottom 0.17 eV above r²SCAN's, whose gap is 0.75 eV with the supercell's settings. These values leave out spin–orbit coupling, which narrows the ground state's gap by 0.06 eV. Unless it is said below, a deep level stays put while those edges move, so its depth changes by that edge's shift.", "The level (0/−1) is shallow: no deeper state of its hole was found by a search that began in PBEsol, and a hydrogen-like model with a calculated band mass of 0.3 free-electron masses binds it by roughly 0.021 eV.", "At a charge of −1, it has 2 P at 2.41 Å and 2 As at 2.47 Å, where Zn had 2 P at 2.38 Å and 2 As at 2.46 Å.", "These energies put the crystal 5 meV per atom above its competing phases of other formulas, which is within the functional's error, so it is taken as level with them, which narrows the chemical potentials' range or fixes them.", "With the Fermi level less than 0.16 eV below the conduction-band bottom its energy is below zero, so it would form until it had pushed the Fermi level back.", "The remaining notes are on the crystal's structure and ground state.", "At its size, the gap in r²SCAN is typically 20 to 40% too narrow, by our tests, and can be under half the real one."]}, "run_times": {"this_property": ["Our DFT code, r²SCAN single point (8 atoms, 48 k-points): 7 s on 4 vCPUs (AMD EPYC).", "Our DFT code, HSE06 single point with band energies (8 atoms, 75 k-points, bands at 1 k-point): 56 s on 16 vCPUs (AMD EPYC).", "Our DFT code, r²SCAN single point with band energies (8 atoms, 5×5×5 k-mesh, bands at 4 k-points): 12 s on 4 vCPUs (AMD EPYC).", "Our DFT code, r²SCAN DFPT Γ-point phonons, permittivity and Born charges with their ground state (8 atoms, 200 k-points, further k-points of its own for the field's response): 6.9 min on 16 vCPUs (AMD EPYC).", "pydefect, finite-size charge corrections, 7 runs: 2 to 3 s each on 4 vCPUs, summing to 17 s.", "Its runs, timed or not, include those on the perfect crystal, and any on an element, but not those behind its hull of competing phases."]}}